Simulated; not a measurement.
{"formula": "ScRu2Sb", "space_group": "Fm-3m", "property": "relaxed structure and formation energy", "method": {"name": "r²SCAN", "program": "dft", "known_error": "On compounds other than oxides and halides in our tests, it missed measured formation enthalpies by 0.06 eV per atom and volumes by 1.6% on average. Its competing phases and elements may have used one too. Put on one zero, their energies agreed within 0.13 meV per atom in nine of ten, but about one magnetic run in fifty ended in another state."}, "notes": ["A learned potential took the relaxation's first steps, and DFT finished it. No distortion of lower symmetry was looked for, except any that an order of spins or orbitals brings, so the crystal may be unstable against one.", "The values with spin–orbit coupling rest on a further run, with no atom moved. All the others leave it out.", "The hull is built from a list of measured and predicted phases of these elements, in the same method. Most of those were relaxed by a learned potential and then loosely by DFT, which in a few left the potential's cell as it was.", "In our tests the cohesive energies of 22 transition metals missed by 0.4 eV per atom on average, and a compound carries its elements' errors in proportion.", "Our list of phases has no other structure of this formula, so none was compared.", "The relaxed crystal is itself among the listed phases, one from the Materials Project."], "caution": "Some of these results are doubtful; see the notes after them.", "values": {"formation_energy_eV_per_atom": -0.658, "energy_above_hull_meV_per_atom": 0, "cohesive_energy_eV_per_atom": 5.45, "band_gap_eV": 0.0, "states_at_fermi_level_per_eV_per_atom": 0.04, "unenhanced_sommerfeld_coefficient_mJ_per_K2_per_mol_of_atoms": 0.1, "density_g_per_cm3": 9.59, "volume_Å3_per_atom": 15.96, "magnetic_order": "none", "formation_energy_with_spin_orbit_eV_per_atom": -0.651, "band_gap_with_spin_orbit_eV": 0.0, "states_at_fermi_level_with_spin_orbit_per_eV_per_atom": 0.04, "dimensions_of_bonding": 3, "is_polar": false, "nearest_neighbours_Å": {"Ru–Sb": 2.75, "Sc–Ru": 2.75}, "neighbours": {"Sc": "8 Ru at 2.75 Å and 6 Sb at 3.17 Å", "Ru": "4 Sc at 2.75 Å, 4 Sb at 2.75 Å and 6 Ru at 3.17 Å", "Sb": "8 Ru at 2.75 Å and 6 Sc at 3.17 Å"}, "lowest_mixture_of_other_formulas": [{"formula": "ScSb", "space_group": "Fm-3m", "share_of_atoms": 0.5, "formation_energy_eV_per_atom": -1.121, "structure_is_from": "the Materials Project"}, {"formula": "Ru", "share_of_atoms": 0.5}], "energy_above_that_mixture_meV_per_atom": -97}, "structure": {"cell": {"a": 6.345}, "sites": [["Sc", "4a", 0, 0, 0], ["Ru", "8c", 0.25, 0.25, 0.25], ["Sb", "4b", 0.5, 0.5, 0.5]], "relaxed_in": "r²SCAN", "before_relaxation": {"source": "a calculated one from the Materials Project", "space_group": "Fm-3m", "cell": {"a": 6.353}, "sites": [["Sc", "4a", 0, 0, 0], ["Ru", "8c", 0.25, 0.25, 0.25], ["Sb", "4b", 0.5, 0.5, 0.5]]}}, "notes_on_the_results": {"notes": ["The states at the Fermi level are averaged over about 0.1 eV. Its bands overlap so little that this average may be what gives it most of them, so they and the Sommerfeld coefficient are only rough.", "The formation energy is relative to hcp Sc (ferromagnetic in r²SCAN, unlike the real metal; the moments lower it by about 40 meV per atom), hcp Ru and rhombohedral Sb.", "No lower state came from starting with parallel spins.", "It has no gap, as the valence and conduction bands overlap, by at least 0.15 eV.", "With spin–orbit coupling it has no gap, as the valence and conduction bands overlap by at least 0.07 eV. Without it there is none, as they overlap by at least 0.15 eV. The two overlaps come from different k-points, so a change in them needn't all be the coupling's.", "Its bands, in r²SCAN, touch or overlap only slightly, and that functional can close a real gap."]}, "run_times": {"relaxation_and_ground_state": ["r²SCAN single point, 4 runs (4 atoms): from 5 s (8×8×8 k-mesh, spin-polarised, light settings) to 10 s (8×8×8 k-mesh, light settings) on 4 vCPUs (AMD EPYC), summing to 28 s.", "r²SCAN relaxation, 2 runs (4 atoms): 8 s (9×9×9 k-mesh, 4 steps) and 9 s (15×15×15 k-mesh, 2 steps) on 4 vCPUs (AMD EPYC).", "r²SCAN single point with band energies, 3 runs (4 atoms, 9×9×9 k-mesh): from 6 s (bands at 11 k-points) to 22 s (bands at 376 k-points) on 4 vCPUs (AMD EPYC), summing to 35 s.", "r²SCAN single point with density of states (4 atoms, 13×13×13 k-mesh): 8 s on 4 vCPUs (AMD EPYC).", "r²SCAN+SOC single point with density of states (4 atoms, 13×13×13 k-mesh): 8 s on 16 vCPUs (AMD EPYC).", "r²SCAN+SOC single point with band energies (4 atoms, 13×13×13 k-mesh, bands at 7 k-points): 15 s on 4 vCPUs (AMD EPYC).", "Together these used 9.0 vCPU-minutes."]}}